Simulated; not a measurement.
{"film": "amorphous Si₃N₄", "guest": "Zn", "charge": "0", "method": "Plane-wave PAW DFT in our DFT code, at Γ, in fixed periodic cells with one added atom of the guest. Many starts were proposed by a learned potential, and r²SCAN found every structure here, with a cutoff of 330 eV, coarse grids and a held total spin. Energies are single points at those structures, with a free spin and the program's search for lower electronic states, in r²SCAN, r²SCAN+rVV10 and PBEsol at 570 eV, and in HSE06 and DD-PBE0 at 510 eV. (The cutoffs are smooth, and the program's warnings quote their upper ends, 10% higher.) Another method may prefer another site, spin or path than r²SCAN's. DD-PBE0 is PBE0 with 1/ε∞ of exact exchange, here 0.24. A full shell with a wide gap was tested for a magnetic state only in r²SCAN. There is no spin–orbit coupling, and no thermal or zero-point term. A cell's highest filled and lowest empty Kohn–Sham levels are given where they lie at the guest, shifted for its images, which can put them outside the gap.", "cells": "The film is modelled by 6 periodic cells, with no surface, which were chosen from 32 for a low energy, a wide gap and few dangling bonds. First learned NEP potentials quenched them from the melt at a median rate of about 20 K/ps and a chosen density, with springs against gas molecules, and the learned PET-MAD-S 1.6 annealed those. r²SCAN, in an earlier build of our DFT code, then aged each by keeping whichever of over 100 local disturbances lowered it, and r²SCAN+rVV10 relaxed it to zero stress. This record uses 4 of them.", "check_against_measurements": "This film and charge haven't been checked. In the method's main check, which it missed, singly charged ions' barriers in SiO₂ and As₂Se₃ were about a quarter too low. Six looser comparisons were from 56% too low to 31% too high, and four disputed or doubtful measurements were missed by factors of 2 to 9.", "known_errors": "Cells' barriers scatter by a median 21% of their mean. A missed chain leaves a barrier too high, and a missed site too low. Searched twice as hard from another seed, 11 barriers under 2.8 eV moved by a mean of 7% (37% at worst). Higher ones are usually too high: 11 moved by a mean of 12% (39% at worst), mostly downwards. The RPA, at r²SCAN's structures, differed from 113 full shells' barriers by a mean of 4%, and VASP's r²SCAN from 14 barriers by 1%. In cells four times as large, 9 barriers at charge +1 moved by a mean of 1.4%, and 3 other saddles weren't found again. Real films have rarer and deeper traps, and other defects, than a few small cells do.", "film_alone": {"atoms_in_a_cell": {"N": 64, "Si": 48}, "density_g_per_cm3": 3.08, "r²SCAN_permittivity_at_Γ_as_a_median_of_three_cells": {"static": 8.44, "optical": 4.11}, "gap_at_Γ_eV": {"r²SCAN": 3.44, "r²SCAN+rVV10": 3.4, "PBEsol": 2.91, "HSE06": 4.31, "DD-PBE0": 4.98}, "flaws_summed_over_these_cells": {"N with 4 bonds": 14, "N with 2 bonds": 8, "Si with 5 bonds": 6}}, "definitions": "A cell's barrier is the highest top on the lowest chain of hops found that takes the guest from its lowest site to a site at least 10 Å away, and counts from the lowest site. The search, in r²SCAN, pulled the guest from the low sites in many directions, ran elastic bands between some of them, converged the saddles that mattered, and relaxed to both sides of each. The other methods were run only at the first site and r²SCAN's one or two highest tops, so they can miss their own highest. It's that atom's own barrier, with no field and no other defect. The charge is the whole cell's, and the barrier has no correction for its images. The film's strain energy is that of its atoms as they stand, with the guest taken away, over the untouched film. Its lasting change compares the last site with the first, each emptied and relaxed. Two of the film's atoms count as bonded up to 0.33 Å over their covalent radii's sum, unless both are Si, Ge, B or P and they share two or more N, O or C neighbours. A bond is listed as broken or made only if their distance also changes by over 0.5 Å, and a metal's contacts with metals, Si or Ge aren't listed.", "this_charge's_mean_energy_over_the_stablest_at_mid-gap_eV": {"r²SCAN": 0.0, "HSE06": 0.0}, "mean_barrier_eV": {"r²SCAN": 3.56, "r²SCAN+rVV10": 3.58, "PBEsol": 3.41, "HSE06": 3.54, "DD-PBE0": 3.55}, "methods_spread_percent_of_r²SCAN's": 5, "methods_agree_on_the_cells'_order": false, "rates": {"about": "log₁₀ of the rate a second of such a move, from each method's mean barrier, with an assumed prefactor of 10¹³ a second, no field, and the film and the charge unchanged. An error of 0.2 eV is 1.5 powers of ten at 400 °C.", "100 °C": {"r²SCAN": -35.1, "r²SCAN+rVV10": -35.4, "PBEsol": -33.1, "HSE06": -34.8, "DD-PBE0": -34.9, "r²SCAN's_slowest_and_fastest_cells": [-38.6, -31.1]}, "400 °C": {"r²SCAN": -13.7, "r²SCAN+rVV10": -13.8, "PBEsol": -12.5, "HSE06": -13.5, "DD-PBE0": -13.6, "r²SCAN's_slowest_and_fastest_cells": [-15.6, -11.4]}}, "by_cell": {"cell 1": {"search": "14 paths that a learned potential proposed, 608 pulls (160 of them drawing together atoms of the film that had lost a bond) and 25 bands met 127 sites and 62 converged saddles, in 19,730 force calls, of which the last 7,466 gained little or nothing.", "barrier_eV": {"r²SCAN": 3.35, "r²SCAN+rVV10": 3.37, "PBEsol": 3.27, "HSE06": 3.36, "DD-PBE0": 3.36}, "r²SCAN": {"lowest_site": {"film's_bonds_changed": {"broken": {"Si–N": 1}}, "neighbours_Å": "N 2.17, N 2.35, Si 2.35, N 2.45", "guest's_Bader_charge_e": 0.73, "cell's_moment_μB": 0, "lowest_empty_level": {"over_the_film's_valence_edge_eV": 3.44, "share_on_the_guest": 0.28}, "film's_strain_energy_eV": 2.66, "atoms_within_3.6_Å_of_the_guest_xyz": "N 1.28 1.34 -1.12; N 0.28 1.91 1.34; Si -2.24 0.73 -0.02; N 1.87 -1.55 0.37; N 0.57 -0.50 2.65; N -1.79 1.86 -1.25; Si 1.02 2.74 -0.02; Si 1.02 -2.00 1.90; Si 1.33 1.04 2.49; N -0.47 -2.71 1.44; Si 0.93 0.96 -2.84; N -0.67 0.39 -3.14; Si -1.29 2.21 2.20; N -1.93 -2.54 -1.15; Si -0.78 -3.42 -0.11; N 2.87 0.57 1.93; N -2.67 1.99 1.21; Si 3.01 0.97 -1.63; Si 3.39 -0.74 0.84"}, "highest_top": {"distance_from_the_lowest_site_Å": 3.1, "film's_bonds_changed_since_then": {"broken": {"Si–N": 2}, "made": {"Si–N": 1}}, "neighbours_Å": "N 1.98, N 2.02, Si 2.27, N 2.28", "guest's_Bader_charge_e": 0.98, "cell's_moment_μB": 0, "highest_filled_level": {"over_the_film's_valence_edge_eV": 0.29, "share_on_the_guest": 0.1}, "lowest_empty_level": {"over_the_film's_valence_edge_eV": 3.55, "share_on_the_guest": 0.19}, "film's_strain_energy_eV": 4.77, "atoms_within_3.6_Å_of_the_guest_xyz": "N 0.83 1.07 1.45; N -0.74 -1.84 -0.39; Si 0.45 0.66 -2.13; N 0.04 2.11 -0.87; N -2.51 0.49 -0.37; N 0.77 -1.69 1.81; Si -2.33 -1.19 0.14; Si 1.85 -0.35 1.91; Si 1.32 2.34 0.24; N -1.14 -0.30 -2.56; Si 0.56 -2.74 0.48; Si -0.89 -1.99 -2.16; N 3.04 -0.45 0.73; N -2.22 -1.34 1.83; Si -0.70 -1.57 2.72; N 1.98 -2.64 -0.50; Si 0.02 1.44 3.02; Si -2.48 0.70 -2.15; N 2.83 2.03 -0.56"}, "hops": [{"top_eV": 3.35, "neighbours_at_the_top_Å": "N 1.98, N 2.02, Si 2.27, N 2.28", "next_site_eV": 0.64, "neighbours_there_Å": "N 1.96, N 2.06, N 2.10, N 2.21", "guest_moves_Å": 7.4, "film's_largest_move_Å": 1.0, "lesser_sites_passed": 2}, {"top_eV": 1.72, "neighbours_at_the_top_Å": "N 2.03, N 2.04, N 2.08, N 2.17", "next_site_eV": 1.38, "neighbours_there_Å": "N 2.03, N 2.04, N 2.06, N 2.20", "guest_moves_Å": 0.3, "film's_largest_move_Å": 1.0, "lesser_sites_passed": 1}, {"top_eV": 2.35, "neighbours_at_the_top_Å": "N 1.99, N 2.06, N 2.08, N 2.21", "next_site_eV": 1.76, "neighbours_there_Å": "N 1.98, N 2.06, N 2.12, N 2.25", "guest_moves_Å": 0.3, "film's_largest_move_Å": 1.1}, {"top_eV": 2.6, "neighbours_at_the_top_Å": "N 1.99, N 2.25, N 2.26, N 2.52", "next_site_eV": 1.21, "neighbours_there_Å": "N 1.98, N 1.99, N 2.13, N 2.14", "guest_moves_Å": 5.1, "film's_largest_move_Å": 0.6, "lesser_sites_passed": 2}, {"top_eV": 2.26, "neighbours_at_the_top_Å": "N 1.96, N 2.09, N 2.12, N 2.18", "next_site_eV": 1.6, "neighbours_there_Å": "N 1.98, N 2.04, N 2.08, N 2.23", "guest_moves_Å": 0.8, "film's_largest_move_Å": 1.2}, {"top_eV": 1.81, "neighbours_at_the_top_Å": "N 2.02, N 2.09, N 2.41, N 2.52", "next_site_eV": 1.62, "neighbours_there_Å": "N 2.04, N 2.06, N 2.19, N 2.22", "guest_moves_Å": 1.2, "film's_largest_move_Å": 0.6, "lesser_sites_passed": 1}], "film's_bonds_changed_at_the_end": {"broken": {"Si–N": 2}, "made": {"Si–N": 1, "Si–Si": 1}}, "lasting_change_in_the_film_eV": 0.0}}, "cell 2": {"search": "13 paths that a learned potential proposed, 510 pulls (138 of them drawing together atoms of the film that had lost a bond) and 21 bands met 151 sites and 59 converged saddles, in 15,978 force calls, of which the last 7,420 gained little or nothing.", "barrier_eV": {"r²SCAN": 3.26, "r²SCAN+rVV10": 3.27, "PBEsol": 2.88, "HSE06": 3.13, "DD-PBE0": 3.14}, "r²SCAN": {"lowest_site": {"film's_bonds_changed": {"broken": {"Si–N": 2}, "made": {"Si–Si": 1}}, "neighbours_Å": "N 1.85, N 1.87, N 2.08, N 2.39", "guest's_Bader_charge_e": 1.17, "cell's_moment_μB": 0, "highest_filled_level": {"over_the_film's_valence_edge_eV": 0.54, "share_on_the_guest": 0.04}, "film's_strain_energy_eV": 4.86, "atoms_within_3.6_Å_of_the_guest_xyz": "N -1.55 -0.78 0.65; N 1.58 0.69 -0.72; N -1.19 0.61 -1.59; N 1.28 0.16 2.02; N 0.09 -2.57 -0.60; Si 1.36 2.27 -0.24; Si -1.63 -2.08 -0.40; N -0.24 2.94 -0.42; Si -2.53 -0.02 1.72; Si -1.23 -0.53 -2.75; Si -1.46 2.25 -1.48; Si 1.17 -2.15 -1.96; Si 3.03 -0.12 -0.96; Si 2.60 -0.94 1.71; Si 0.09 0.07 3.28; N 0.31 -1.21 -3.10; N 2.34 -2.48 0.96; N -2.20 -1.84 -2.10; N -1.60 0.01 3.19; Si 0.88 -3.39 0.80"}, "highest_top": {"distance_from_the_lowest_site_Å": 8.0, "film's_bonds_changed_since_then": {"broken": {"Si–N": 3}, "made": {"Si–N": 3, "Si–Si": 1}}, "neighbours_Å": "N 1.82, N 1.91, N 2.33, N 2.42, N 2.48", "guest's_Bader_charge_e": 1.1, "cell's_moment_μB": 0, "film's_strain_energy_eV": 6.0, "atoms_within_3.6_Å_of_the_guest_xyz": "N 1.48 0.63 0.87; N -1.62 -1.00 -0.03; N -1.30 1.08 1.61; Si -1.49 -0.64 -1.75; N 0.07 -1.38 -1.99; N -1.18 1.10 -1.87; Si 0.42 1.32 2.12; Si 2.38 0.79 -0.59; Si -2.45 -0.14 1.27; Si -1.27 -2.33 1.06; N 1.63 2.20 -1.27; N 0.18 -3.03 0.33; N 2.44 -0.33 -1.91; Si 0.78 -2.82 -1.27; Si 0.40 2.08 -2.45; Si 1.16 -0.52 -3.07; N -2.12 -1.43 2.32; N 1.04 0.36 3.41"}, "hops": [{"top_eV": 2.25, "neighbours_at_the_top_Å": "N 1.96, N 2.08, N 2.19, N 2.52", "next_site_eV": 1.81, "neighbours_there_Å": "N 1.86, N 1.88, N 2.15", "guest_moves_Å": 3.1, "film's_largest_move_Å": 0.6}, {"top_eV": 2.89, "neighbours_at_the_top_Å": "N 2.11, N 2.12, N 2.15, N 2.19, N 2.25, N 2.43, Si 2.49", "next_site_eV": 1.08, "neighbours_there_Å": "N 2.04, N 2.15, N 2.26, N 2.33, N 2.35, N 2.49, Si 2.53", "guest_moves_Å": 1.9, "film's_largest_move_Å": 1.3, "lesser_sites_passed": 2}, {"top_eV": 2.7, "neighbours_at_the_top_Å": "N 1.83, N 1.95, N 2.15, Si 2.38", "next_site_eV": 1.48, "neighbours_there_Å": "N 1.90, N 1.97, N 2.00, N 2.13, N 2.46", "guest_moves_Å": 3.6, "film's_largest_move_Å": 0.3, "lesser_sites_passed": 1}, {"top_eV": 2.78, "neighbours_at_the_top_Å": "N 2.08, N 2.17, N 2.29, N 2.32, N 2.35, Si 2.47, Si 2.52", "next_site_eV": 1.25, "neighbours_there_Å": "N 1.95, N 1.96, N 2.07, N 2.25", "guest_moves_Å": 3.6, "film's_largest_move_Å": 0.5}, {"top_eV": 3.26, "neighbours_at_the_top_Å": "N 1.82, N 1.91, N 2.33, N 2.42, N 2.48", "next_site_eV": 2.47, "neighbours_there_Å": "N 1.92, N 1.99, N 1.99, N 2.46", "guest_moves_Å": 3.7, "film's_largest_move_Å": 0.3}, {"top_eV": 2.8, "neighbours_at_the_top_Å": "N 2.12, N 2.24, N 2.32, N 2.38, Si 2.41, N 2.43, N 2.52", "next_site_eV": 2.38, "neighbours_there_Å": "N 1.93, N 2.09, N 2.33, N 2.34, Si 2.71", "guest_moves_Å": 2.1, "film's_largest_move_Å": 0.6}], "film's_bonds_changed_at_the_end": {"broken": {"Si–N": 4}, "made": {"Si–N": 3, "Si–Si": 1}}, "lasting_change_in_the_film_eV": 0.0}}, "cell 3": {"search": "17 paths that a learned potential proposed, 429 pulls and 23 bands met 152 sites and 65 converged saddles, in 15,759 force calls, of which the last 4,862 gained little or nothing.", "barrier_eV": {"r²SCAN": 3.82, "r²SCAN+rVV10": 3.89, "PBEsol": 3.84, "HSE06": 3.72, "DD-PBE0": 3.74}, "r²SCAN": {"lowest_site": {"film's_bonds_changed": "none", "neighbours_Å": "N 1.89, Si 2.35", "guest's_Bader_charge_e": 0.53, "cell's_moment_μB": 0, "film's_strain_energy_eV": 2.48, "atoms_within_3.6_Å_of_the_guest_xyz": "N 0.44 -1.20 1.39; Si -0.43 0.93 -2.11; N 2.18 1.44 0.23; N 0.42 -1.95 -1.99; Si -0.90 -1.40 2.35; N 1.00 1.84 -1.98; N -1.82 -0.27 -2.24; Si 2.42 1.11 -1.45; Si 1.19 2.69 0.94; N -1.80 0.06 2.57; N 0.76 1.93 2.48; Si 1.70 -2.30 1.68; Si -1.18 -1.81 -2.52; N 2.68 -0.54 -2.03; N -3.27 -1.01 -0.03; N 2.34 -2.53 0.05; Si 1.37 -0.99 -3.08; N -0.18 3.54 0.24; Si -0.88 1.55 3.09"}, "highest_top": {"distance_from_the_lowest_site_Å": 7.1, "film's_bonds_changed_since_then": {"broken": {"Si–N": 3}, "made": {"Si–N": 1, "Si–Si": 2}}, "neighbours_Å": "N 1.87, N 1.91, N 2.22, N 2.25, Si 2.50", "cell's_moment_μB": 0, "film's_strain_energy_eV": 6.29, "atoms_within_3.6_Å_of_the_guest_xyz": "N 0.17 0.85 -1.65; N -1.00 0.70 1.47; N -0.18 -1.93 -1.08; N 1.98 -1.01 0.36; Si -0.02 -0.69 -2.23; Si 0.86 -2.34 0.23; Si -0.58 -0.92 2.32; Si 0.12 2.23 1.33; Si -0.79 2.19 -1.62; N -0.27 -2.41 1.54; N 1.85 1.91 1.24; N -0.42 3.02 -0.11; Si 2.86 0.45 0.96; N -1.91 -0.76 -2.48; N 0.73 -0.31 3.16; N -2.45 1.87 -1.35; Si -2.72 1.16 1.99"}, "hops": [{"top_eV": 2.86, "neighbours_at_the_top_Å": "N 1.86, N 2.24, Si 2.65, Si 2.79", "next_site_eV": 0.67, "neighbours_there_Å": "N 1.85, N 1.97, N 2.11, N 2.33", "guest_moves_Å": 1.6, "film's_largest_move_Å": 1.3}, {"top_eV": 2.63, "neighbours_at_the_top_Å": "N 1.86, N 1.98, N 2.20, Si 2.40", "next_site_eV": 0.96, "neighbours_there_Å": "N 1.88, N 2.02, N 2.10", "guest_moves_Å": 3.3, "film's_largest_move_Å": 0.3}, {"top_eV": 2.07, "neighbours_at_the_top_Å": "N 1.86, N 2.06, N 2.49, Si 2.50, Si 2.90", "next_site_eV": 1.39, "neighbours_there_Å": "N 2.06, N 2.08, N 2.19, N 2.24, N 2.25", "guest_moves_Å": 3.5, "film's_largest_move_Å": 0.4, "lesser_sites_passed": 1}, {"top_eV": 3.82, "neighbours_at_the_top_Å": "N 1.87, N 1.91, N 2.22, N 2.25, Si 2.50", "next_site_eV": 1.04, "neighbours_there_Å": "N 2.04, N 2.06, N 2.19", "guest_moves_Å": 4.3, "film's_largest_move_Å": 0.9, "lesser_sites_passed": 1}, {"top_eV": 1.24, "neighbours_at_the_top_Å": "N 1.88, N 2.19, N 2.22", "next_site_eV": 0.5, "neighbours_there_Å": "N 1.84, N 1.96, N 2.19, N 2.33", "guest_moves_Å": 2.2, "film's_largest_move_Å": 0.3}], "film's_bonds_changed_at_the_end": {"broken": {"Si–N": 3}, "made": {"Si–N": 1, "Si–Si": 1}}, "lasting_change_in_the_film_eV": 4.42}}, "cell 4": {"search": "7 paths that a learned potential proposed, 617 pulls (179 of them drawing together atoms of the film that had lost a bond) and 13 bands met 131 sites and 58 converged saddles, in 16,632 force calls, of which the last 7,196 gained little or nothing.", "barrier_eV": {"r²SCAN": 3.8, "r²SCAN+rVV10": 3.77, "PBEsol": 3.65, "HSE06": 3.96, "DD-PBE0": 3.95}, "r²SCAN": {"lowest_site": {"film's_bonds_changed": {"broken": {"Si–N": 3}, "made": {"Si–N": 2}}, "neighbours_Å": "N 1.89, N 1.95, N 1.97", "guest's_Bader_charge_e": 1.17, "cell's_moment_μB": 0, "film's_strain_energy_eV": 4.0, "atoms_within_3.6_Å_of_the_guest_xyz": "N 1.02 -1.58 0.15; N -1.65 -0.55 0.88; N 0.37 1.79 -0.75; N 0.27 0.07 -2.78; Si -1.31 2.24 -1.16; Si -1.43 -0.16 2.51; N 0.23 0.05 2.89; Si -2.36 -1.71 -0.14; Si 0.49 -2.76 -0.90; Si 1.23 1.39 -2.32; Si 2.11 -1.65 1.35; N -1.20 -2.53 -1.19; Si 1.04 2.89 0.54; N -2.21 1.11 -2.02; N 1.84 2.04 1.81; N -2.03 2.58 0.31; N 3.29 -0.38 1.32"}, "highest_top": {"distance_from_the_lowest_site_Å": 5.6, "film's_bonds_changed_since_then": {"broken": {"Si–N": 4}, "made": {"Si–N": 3}}, "neighbours_Å": "N 1.77, N 2.08, N 2.21, Si 2.38, Si 2.47, N 2.48", "guest's_Bader_charge_e": 1.14, "cell's_moment_μB": 0, "film's_strain_energy_eV": 4.91, "atoms_within_3.6_Å_of_the_guest_xyz": "N 1.21 1.24 0.37; N -0.96 -1.75 -0.56; N -0.17 0.39 -2.17; Si -0.03 -1.37 -1.94; Si -1.56 -1.57 1.09; N 1.63 -1.12 -1.49; Si 0.25 2.66 0.37; N -1.39 2.30 0.30; N -0.16 -1.83 2.09; N -2.48 -0.16 1.31; Si 1.66 0.32 -2.40; Si -2.15 1.51 1.63; Si 2.32 2.15 1.31; Si 3.02 -1.55 -0.51; Si 0.87 -3.04 1.37; N 2.36 -2.55 0.67"}, "hops": [{"top_eV": 1.95, "neighbours_at_the_top_Å": "N 1.85, N 2.03, N 2.05, N 2.16", "next_site_eV": 1.05, "neighbours_there_Å": "N 2.00, N 2.06, N 2.20, N 2.27", "guest_moves_Å": 2.8, "film's_largest_move_Å": 1.3, "lesser_sites_passed": 1}, {"top_eV": 3.8, "neighbours_at_the_top_Å": "N 1.77, N 2.08, N 2.21, Si 2.38, Si 2.47, N 2.48", "next_site_eV": 2.39, "neighbours_there_Å": "N 1.87, N 1.96, N 2.30", "guest_moves_Å": 4.5, "film's_largest_move_Å": 1.0}, {"top_eV": 3.54, "neighbours_at_the_top_Å": "N 1.95, N 2.09, N 2.38, N 2.44, Si 2.45", "next_site_eV": 2.57, "neighbours_there_Å": "N 2.00, N 2.22, Si 2.33, N 2.46", "guest_moves_Å": 2.1, "film's_largest_move_Å": 1.1, "lesser_sites_passed": 2}, {"top_eV": 3.18, "neighbours_at_the_top_Å": "N 2.10, N 2.13, Si 2.25", "next_site_eV": 2.47, "neighbours_there_Å": "N 2.06, Si 2.45, N 2.46, Si 2.81", "guest_moves_Å": 1.6, "film's_largest_move_Å": 1.0}, {"top_eV": 2.88, "neighbours_at_the_top_Å": "N 2.10, Si 2.35, N 2.44, N 2.44", "next_site_eV": 2.09, "neighbours_there_Å": "N 2.14, N 2.18, Si 2.35", "guest_moves_Å": 1.3, "film's_largest_move_Å": 1.5, "lesser_sites_passed": 3}, {"top_eV": 3.73, "neighbours_at_the_top_Å": "N 1.94, N 1.94, N 2.10, N 2.25", "next_site_eV": 1.81, "neighbours_there_Å": "N 1.87, N 2.05, N 2.08, N 2.08", "guest_moves_Å": 4.8, "film's_largest_move_Å": 0.4, "lesser_sites_passed": 1}], "film's_bonds_changed_at_the_end": {"broken": {"Si–N": 5}, "made": {"Si–N": 5, "Si–Si": 1}}, "lasting_change_in_the_film_eV": -1.2}}}, "doubts": ["Some of these results are doubtful; see the notes after them."], "notes_on_the_results": {"doubts": ["At the lowest site in cell 1, the guest binds to or undoes a flaw of the cell's own (N with 4 bonds), which may hold some of the charge, and may be rarer in a real film.", "At the lowest site in cell 2, the guest binds to or undoes a flaw of the cell's own (N with 2 bonds), which may hold some of the charge, and may be rarer in a real film.", "At the lowest site in cell 3, the guest binds to or undoes a flaw of the cell's own (N with 2 bonds), which may hold some of the charge, and may be rarer in a real film.", "In cell 3 the guest leaves the film damaged, so a lower way probably exists, which may be a collective one.", "At the lowest site in cell 4, the guest binds to or undoes a flaw of the cell's own (N with 2 bonds, N with 4 bonds), which may hold some of the charge, and may be rarer in a real film."]}, "run_times": ["further relaxations at one charge, in r²SCAN at the searches' cutoff, in our DFT code, 4 runs (113 atoms): 544 to 984 s each on 8 vCPUs (AMD EPYC).", "a stretch of the search for hops, in r²SCAN at the searches' cutoff, in our DFT code, 17 runs (113 atoms): 3,908 to 7,404 s each on 8 vCPUs (AMD EPYC).", "searches for saddles and their ends with a learned potential, and not DFT, 8 runs (113 atoms): 342 to 587 s each on one shared H100.", "saddles from proposed paths, in r²SCAN at the searches' cutoff, in our DFT code, 4 runs (113 atoms): 2,712 to 6,212 s each on 8 vCPUs (AMD EPYC).", "a stretch of the search for hops, in r²SCAN at the searches' cutoff, in our DFT code, 2 runs (113 atoms): 2,230 to 7,692 s each on 16 vCPUs (Intel Xeon, Intel Xeon 6975P-C).", "bands that could complete a lower chain, in r²SCAN at the searches' cutoff, in our DFT code, 3 runs (113 atoms): 27 to 73 s each on one H100.", "single points in r²SCAN, with the search for lower states, in our DFT code, 14 runs (112 to 113 atoms): 61 to 604 s each on 8 vCPUs (AMD EPYC, AMD EPYC 9755, Intel Xeon).", "single points in r²SCAN, then r²SCAN+rVV10, then PBEsol, with the search for lower states, in our DFT code, 9 runs (113 atoms): 41 to 187 s each on 8 vCPUs (AMD EPYC, AMD EPYC 9755, Intel Xeon).", "single points in HSE06, then DD-PBE0, with the search for lower states, in our DFT code, 2 runs (113 atoms): 13 to 14 s each on one H100.", "relaxations of the film with the guest taken out, in r²SCAN at the searches' cutoff, in our DFT code, 4 runs (112 atoms): 108 to 281 s each on 4 vCPUs (AMD EPYC, Intel Xeon).", "single points in HSE06, then DD-PBE0, with the search for lower states, in our DFT code, 7 runs (113 atoms): 11 to 17 s each on one H200."]}